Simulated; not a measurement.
{"formula": "Na2ZnAlF7", "space_group": "Imma", "property": "Seebeck coefficient against doping and temperature", "of": {"carriers": "electrons"}, "method": {"name": "Boltzmann equation at a constant relaxation time, on HSE06's bands with spin–orbit coupling, as our own script fitted them to its levels and r²SCAN's", "program": "The DFT code and BoltzTraP2 26.3.1", "known_error": "In our only tests with gaps over 1 eV in r²SCAN, on three oxides and TiCoSb, whose gaps reach 2.2 eV, it fell short of all 14 measured coefficients, typically by a third."}, "notes": ["BoltzTraP2 interpolated the bands from 109 k-points that symmetry leaves distinct, and misses further points near the edges by about 1 meV.", "Each mass is that of one parabolic band with as many electrons and the same conductivity or Seebeck coefficient.", "The values without an axis are for grains of all orientations side by side.", "While one sign of carrier conducts, the coefficient depends on how the relaxation time changes with energy, and not on its length. The second set of values has scattering in proportion to the density of states, which in doped crystals missed measurements by more, nearly always falling short, and sometimes had the wrong sign.", "The highest power factor is sought among the dopings of 10¹⁷ to 10²¹ per cm³ that give the coefficient the carriers' own sign, and leave the Fermi level within 0.5 eV of the gap.", "Doping only moves the Fermi level in the static crystal's bands, which is crude at 10²¹ per cm³. Phonon drag and polarons are left out, and whether the crystal can be so doped or so heated isn't calculated.", "The remaining notes are on the crystal's structure and ground state.", "The gap of a halide in r²SCAN is typically 25 to 35% too narrow, by our tests."], "caution": "Some of these results are doubtful; see the notes after them.", "structure": {"cell": {"a": 7.052, "b": 10.104, "c": 7.352}, "sites": [["Na", "4a", 0, 0, 0], ["Na", "4c", 0.25, 0.25, 0.25], ["Zn", "4d", 0.25, 0.25, 0.75], ["Al", "4b", 0, 0, 0.5], ["F", "4e", 0, 0.25, 0.8745], ["F", "8h", 0, 0.0829, 0.278], ["F", "16j", 0.1862, 0.112, 0.5638]], "relaxed_in": "r²SCAN", "starting_structure": "a measured one from the Crystallography Open Database"}, "values": {"net_doping_per_cm3": [1e+18, 1e+19, 1e+20, 1e+21], "seebeck_coefficient_microvolt_per_K": {"300 K": [-416, -224, -74, null], "600 K": [-506, -310, -133, null], "900 K": [-559, -362, -176, null]}, "seebeck_coefficient_with_scattering_by_density_of_states_microvolt_per_K": {"300 K": [-368, -182, -50, null], "600 K": [-459, -265, -98, null], "900 K": [-512, -315, -135, null]}, "seebeck_coefficient_by_axis_microvolt_per_K": {"a": {"300 K": [-416, -224, -75, null], "600 K": [-506, -310, -133, null], "900 K": [-559, -362, -176, null]}, "b": {"300 K": [-416, -224, -74, null], "600 K": [-506, -310, -133, null], "900 K": [-559, -362, -176, null]}, "c": {"300 K": [-417, -225, -74, null], "600 K": [-506, -310, -133, null], "900 K": [-559, -362, -176, null]}}, "conductivity_over_relaxation_time_1e18_per_ohm_m_s": {"300 K": [0.051, 0.51, 5.0, null], "600 K": [0.05, 0.5, 4.9, null], "900 K": [0.049, 0.49, 4.9, null]}, "conductivity_over_relaxation_time_by_axis_1e18_per_ohm_m_s": {"a": {"300 K": [0.051, 0.51, 5.0, null], "600 K": [0.05, 0.5, 4.9, null], "900 K": [0.049, 0.49, 4.9, null]}, "b": {"300 K": [0.051, 0.51, 5.0, null], "600 K": [0.05, 0.5, 4.9, null], "900 K": [0.049, 0.49, 4.9, null]}, "c": {"300 K": [0.051, 0.51, 5.0, null], "600 K": [0.05, 0.5, 4.9, null], "900 K": [0.049, 0.49, 4.9, null]}}, "fermi_level_above_the_conduction_band_bottom_eV": {"300 K": [-0.06, 0.01, 0.14, null], "600 K": [-0.17, -0.05, 0.12, null], "900 K": [-0.31, -0.13, 0.1, null]}, "conductivity_mass_in_electron_masses": {"300 K": [0.55, 0.56, 0.57, null], "600 K": [0.56, 0.56, 0.57, null], "900 K": [0.57, 0.57, 0.58, null]}, "seebeck_mass_in_electron_masses": {"300 K": [0.55, 0.55, 0.55, null], "600 K": [0.55, 0.55, 0.56, null], "900 K": [0.55, 0.55, 0.56, null]}, "highest_power_factor_over_relaxation_time_1e10_W_per_m_K2_s": {"300 K": 3.1, "600 K": 8.7, "900 K": 16}, "doping_at_that_power_factor_per_cm3": {"300 K": 4e+19, "600 K": 1e+20, "900 K": 2e+20}, "seebeck_coefficient_at_that_power_factor_microvolt_per_K": {"300 K": -129, "600 K": -130, "900 K": -136}, "gap_of_these_bands_eV": 7.36}, "ground_state": {"method": "r²SCAN", "program": "dft", "energy_above_hull_meV_per_atom": 7, "magnetic_order": "none"}, "notes_on_the_results": {"notes": ["The bands are r²SCAN's, corrected by a fit to HSE06's own levels at 36 k-points. Near the edges the fit misses a point that is left out of it by about 3 meV, on average.", "The bands have a gap of 7.36 eV, against a gap of 5.64 eV in r²SCAN with spin–orbit coupling.", "Within 0.3 eV of their bottom, the conduction bands have minima at Γ (one valley).", "A null Seebeck coefficient at one doping is where the Fermi level would lie over 0.5 eV beyond the gap, which wasn't calculated."]}, "run_times": {"this_property": ["r²SCAN+SOC single point with band energies, 4 runs (22 atoms, 45 k-points): from 22 s (bands at 25 k-points) to 29 s (bands at 30 k-points) on 16 vCPUs, summing to 1.7 min.", "Gaussian-process model of a hybrid's correction to the bands, 3 runs: 1 to 2 s each on 4 vCPUs (AMD EPYC), summing to 5 s.", "HSE06+SOC single point with band energies, 3 runs (22 atoms, 16 k-points, light settings): from 73 s (bands at 9 k-points) to 2.7 min (bands at 12 k-points) on 16 vCPUs, summing to 6.4 min.", "BoltzTraP2, band interpolation and Boltzmann transport (22 atoms, 5 bands, 109 irreducible k-points): 5 s on 4 vCPUs (AMD EPYC).", "BoltzTraP2, band interpolation and search for valleys (22 atoms, 5 bands, 109 irreducible k-points): 3 s on 4 vCPUs (AMD EPYC).", "Together these used 2.2 vCPU-hours."]}}